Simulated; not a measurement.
{"formula": "La6As2PSe3", "space_group": "C2/m", "property": "Bader charges", "method": {"name": "r²SCAN+rVV10, with Bader's analysis of the density", "program": "our DFT code", "known_error": "In our tests on over 100 crystals, our DFT code's and VASP's mean charges of an element differed by 0.01 e in the median, and by about 0.3 e at most, in perchlorates, where our DFT code's match a calculation with all the electrons."}, "notes": ["A Bader charge is not an oxidation state: in a salt it's usually smaller, and in an alloy it also counts how the atoms share the space.", "Our own script averages the atoms' charges, and gives any maximum of the density on a bond between two like atoms of a non-metal or metalloid to those atoms.", "Electrons between the atoms, as in an electride, count as an atom's unless the density has a maximum there."], "structure": {"cell": {"a": 18.852, "b": 4.309, "c": 8.658, "beta": 103.49}, "sites": [["La", "4i", 0.162, 0, 0.0859], ["La", "4i", 0.1682, 0, 0.5785], ["La", "4i", 0.4986, 0, 0.7612], ["As", "4i", 0.3335, 0, 0.6668], ["P", "2a", 0, 0, 0], ["Se", "2c", 0, 0, 0.5], ["Se", "4i", 0.3324, 0, 0.1665]], "relaxed_in": "r²SCAN+rVV10", "starting_structure": "a calculated one from the Alexandria database"}, "values": {"mean_charges_e": {"La": 1.62, "As": -1.78, "P": -1.87, "Se": -1.44}, "mean_basin_volumes_Å3": {"La": 23.1, "As": 34.5, "P": 32.6, "Se": 33.9}}, "ground_state": {"method": "r²SCAN+rVV10", "program": "our DFT code", "energy_above_hull_meV_per_atom": 0, "magnetic_order": "none"}, "run_times": {"this_property": ["Our DFT code, r²SCAN+rVV10 single point with Bader charges (12 atoms, 288 k-points): 25 s on 16 vCPUs (AMD EPYC)."]}}